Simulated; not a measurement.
{"formula": "InAlO3", "space_group": "P6_3/mmc", "property": "point defect", "of": {"defect": "Mg on In's site"}, "method": {"name": "DD-RSH-CAM supercell at one k-point, with the atoms held where r²SCAN left them after a search in PBEsol, and corrected for its size", "program": "VASP 6.6.1, with our DFT code for the band gap and the permittivities, and pydefect 0.10.1 for the correction", "known_error": "Four deep acceptors' levels were 0.4 to 1.2 eV deeper than measured."}, "notes": ["Charges from +1 to −1 were calculated, in a supercell of 90 atoms whose images lie 9.8 Å apart. There, at one mean-value k-point, away from Γ, VASP relaxed nine defect structures with PBEsol, and then, with r²SCAN, the best at each charge that the defect held. A relaxation stops, often at its first step in the second functional, once it is predicted to gain under 4 meV more in the first or 8 meV in the second, and that gain is counted. One that runs out of steps may have up to 50 meV left. The size correction (after Kumagai and Oba) uses a static permittivity of 8.9 to 11.7 by axis.", "VASP then ran DD-RSH-CAM on four of the defect's structures and on the perfect cell, with the atoms held. Those are the states that were stable in r²SCAN or might become so, and the hybrid hasn't tested any other charge. The valence-band top is the perfect cell's highest level, moved by r²SCAN's step from its k-point to the true top, and the gap of 5.5 eV is DD-RSH-CAM's by our DFT code. DD-RSH-CAM's share of exact exchange falls from 100% at short range to 28% at long range, which is the inverse of the crystal's electronic permittivity, and is half way between at 0.3 Å.", "This Mg has no valence electron left to give once the defect's charge is −1, so at +1 the further holes are on the host's atoms. Only the nearest neighbours are listed, so longer bonds may be left out.", "The remaining notes are on the crystal's structure and ground state.", "The gap in r²SCAN is typically 20 to 30% too narrow, by our tests."], "caution": "Some of these results are doubtful; see the notes after them.", "values": {"host_band_gap_eV": 5.55, "stable_charges": [1, 0, -1], "further_charges_may_be_stable": true, "transition_levels": [{"charges": "+1/0", "above_valence_band_eV": 0.76, "below_conduction_band_eV": 4.78}, {"charges": "0/-1", "above_valence_band_eV": 1.78, "below_conduction_band_eV": 3.77}]}, "structure": {"cell": {"a": 3.251, "c": 11.871}, "sites": [["In", "2a", 0, 0, 0], ["Al", "2c", "1/3", "2/3", 0.25], ["O", "2b", 0, 0, 0.25], ["O", "4f", "1/3", "2/3", 0.0917]], "relaxed_in": "r²SCAN", "starting_structure": "a calculated one from the Materials Project"}, "ground_state": {"method": "r²SCAN", "program": "our DFT code", "energy_above_hull_meV_per_atom": 32, "magnetic_order": "none"}, "notes_on_the_results": {"notes": ["As the Fermi level rises through the gap, the defect's charge goes from +1 to 0, then −1. (+1/0) lies 0.76 eV above the valence-band top and 4.78 eV below the conduction-band bottom. (0/−1) lies 1.78 eV above the valence-band top and 3.77 eV below the conduction-band bottom.", "Counting from the valence-band top, the study from r²SCAN's energies, in HSE06's gap of 4.1 eV, has (0/−1) at 1.08 eV. That puts (0/−1) 2.98 eV below HSE06's conduction-band bottom. That study's energy at a charge of 0 isn't plain r²SCAN's, whose self-interaction tends to spread a carrier. The trapped hole's energy is taken from its orbital, as calculated in the same structure without that carrier.", "At a charge of −1, it has 6 O at 2.13 Å, where In had 6 O at 2.17 Å. At a charge of 0, with one unpaired electron and 75% of the atoms' spin on one O, it has 6 O at 2.11 to 2.20 Å, where In had 6 O at 2.17 Å. At a charge of +1, it has 6 O at 1.98 to 2.14 Å, where In had 6 O at 2.17 Å, and lies 0.3 Å off the site.", "At a charge of +1, DD-RSH-CAM leaves a force of 1.4 eV/Å, net of any in the perfect cell, on an atom, so that state might gain up to some tenths of an eV by relaxing. With self-interaction taken out, the study in r²SCAN traps a hole 1.08 eV from the valence-band top, at a charge of 0. Methods can differ by half an eV or more on such a carrier, even on one structure.", "No starting structure put a second hole into the first one's distortion, so a state with two may lie lower than any here, which would deepen its level or add one.", "In the study in r²SCAN, the last hole at a charge of +1 is bound hardly more deeply, if at all, than one that traps itself in the perfect crystal, which gains 0.68 eV with its self-interaction avoided. So it may belong or pass to the host, and that charge may not be stable. In our tests on nine oxides of Zn, Cd or main-group metals, DD-RSH-CAM's gap was always wider than the measured one, by 0.7 eV on average. So this gap may be too wide, and levels may lie nearer one edge or both than is given.", "The remaining notes are on the crystal's structure and ground state.", "An estimate puts this formula's other structure higher. It rests on a stored DFT result in our DFT code's r²SCAN+rVV10, shifted by a fit to the scale of our DFT code's r²SCAN. Only the shift depends on a structure that a learned potential relaxed."]}, "run_times": {"this_property": ["Our DFT code, r²SCAN DFPT permittivity and Born charges with their ground state (10 atoms, 98 k-points, further k-points of its own for the field's response): 10 s on 4 vCPUs (AMD EPYC 9R45).", "Our DFT code, RPA@r²SCAN dielectric matrix at one q-point with its ground state (10 atoms, 9 k-points, 975 empty bands, 150 eV screening cutoff): 5 s on 16 vCPUs (AMD EPYC).", "Our DFT code, DD-RSH-CAM single point (10 atoms, 72 k-points): 9 s on 16 vCPUs (Intel Xeon).", "Our DFT code, DD-RSH-CAM's screened stand-in single point with band energies (10 atoms, 72 k-points, bands at 1 k-point): 36 s on 16 vCPUs (AMD EPYC).", "Our DFT code, r²SCAN single point (10 atoms, 98 k-points): 3 s on 4 vCPUs (AMD EPYC 9R45).", "Our DFT code, HSE06 single point with band energies (10 atoms, 72 k-points, bands at 1 k-point): 7 s on 16 vCPUs (AMD EPYC).", "Our DFT code, r²SCAN single point with band energies (10 atoms, 243 k-points, bands at 4 k-points): 6 s on 4 vCPUs (AMD EPYC 7R13).", "Our DFT code, r²SCAN DFPT Γ-point phonons, permittivity and Born charges with their ground state (10 atoms, 98 k-points, further k-points of its own for the field's response): 20 s on 4 vCPUs (AMD EPYC 9R45).", "pydefect, finite-size charge corrections, 14 runs: 2 to 4 s each on 4 vCPUs, summing to 33 s.", "Its runs, timed or not, include those on the perfect crystal, and the semilocal search for the defect's structures."]}}